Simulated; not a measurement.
{"formula": "Ca3GeCl8", "space_group": "R-3m", "property": "effective masses", "method": {"name": "r²SCAN+rVV10 without spin–orbit coupling or phonons, as the bare bands' conductivity masses, averaged over each edge's carriers at 300 K", "program": "The DFT code and BoltzTraP2 26.3.1", "known_error": "In our tests against HSE06 with spin–orbit coupling, r²SCAN's mean masses were 8% off for the electrons of 12 semiconductors and 13% off for the holes of nine, which were mostly too light."}, "notes": ["A carrier's mass is the harmonic mean over directions.", "The distance to the next band is the least at one k-point, among the states within 0.1 eV of the edge.", "Coordinates of k are in the reciprocal axes of the conventional cell.", "The remaining notes are on the crystal's structure and ground state.", "The gap of a halide in r²SCAN+rVV10 is typically 25 to 35% too narrow, by our tests."], "structure": {"cell": {"a": 8.103, "c": 16.988}, "sites": [["Ca", "9d", 0.5, 0, 0.5], ["Ge", "3b", 0, 0, 0.5], ["Cl", "6c", 0, 0, 0.2485], ["Cl", "18h", 0.1637, 0.8363, 0.5823]], "relaxed_in": "r²SCAN+rVV10", "starting_structure": "a calculated one from the Alexandria database"}, "values": {"electron_mass_mₑ": 1.1, "electron_masses_by_direction_mₑ": {"in the ab plane": 0.82, "along c": 4.2}, "electron_density_of_states_mass_mₑ": 1.3, "effective_density_of_conduction_states_at_300_K_per_cm3": 3.7e+19, "conduction_bottom_at": "zone-boundary point k = (0, 0, 1.5)", "distance_to_the_next_conduction_band_eV": 0.73, "hole_mass_mₑ": 2.3, "hole_masses_by_direction_mₑ": {"in the ab plane": 1.9, "along c": 3.9}, "hole_density_of_states_mass_mₑ": 8.3, "effective_density_of_valence_states_at_300_K_per_cm3": 6e+20, "valence_top_at": "zone-boundary point k = (0, 0.5, 1)", "distance_to_the_next_valence_band_eV": 1.17}, "ground_state": {"method": "r²SCAN+rVV10", "program": "dft", "energy_above_hull_meV_per_atom": 43, "magnetic_order": "none"}, "run_times": {"this_property": ["r²SCAN+rVV10 single point with band energies, 2 runs (12 atoms, 3×3×3 k-mesh): 12 s (bands at 26 k-points) and 14 s (bands at 1 k-point) on 4 vCPUs (Intel Xeon).", "r²SCAN+rVV10 single point with band energies, 4 runs (12 atoms, 3×3×3 k-mesh): from 8 s (bands at 258 k-points) to 20 s (bands at 320 k-points) on 16 vCPUs, summing to 56 s.", "BoltzTraP2, band interpolation and Boltzmann transport (12 atoms, 3 bands, 416 irreducible k-points): 5 s on 4 vCPUs (Intel Xeon).", "Together these used 17 vCPU-minutes."]}}